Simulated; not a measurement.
{"formula": "Y2Mo3Si4", "space_group": "P2_1/c", "property": "core-level binding energy in X-ray photoemission", "of": {"line": "Y 3d5/2"}, "method": {"name": "HSE06 without the valence electrons' spin–orbit coupling, with a core electron lifted to the Fermi level on one atom in a supercell of 72 atoms, and the valence electrons relaxed (ΔSCF)", "program": "dft", "known_error": "In our tests without moments, this calculation in HSE06 put 15 measured lines of elements past Ti too low by 0.4 to 2.8 eV, so only differences between one element's crystals should be set against measurements."}, "notes": ["The energies are the calculation's own, with no measured line to set their scale. In the supercell, the DFT code's search for a lower state of the electrons was off. Satellites, vibrations and surfaces are left out.", "The remaining notes are on the crystal's structure and ground state.", "A real form can lie above another if it is made at high pressure or temperature. DFT can also misrank two forms, as r²SCAN puts rutile above anatase, and hcp Co above bcc."], "caution": "The crystal's structure or ground state is in some doubt; see the notes after the results.", "values": {"binding_energy_from_the_fermi_level_eV": 154.45, "counted_from": "the Fermi level"}, "structure": {"cell": {"a": 6.848, "b": 6.913, "c": 6.737, "beta": 108.86}, "sites": [["Y", "4e", 0.3088, 0.17, 0.4374], ["Mo", "2a", 0, 0, 0], ["Mo", "4e", 0.2497, 0.6624, 0.2513], ["Si", "4e", 0.0056, 0.6313, 0.8727], ["Si", "4e", 0.4094, 0.5454, 0.6307]], "relaxed_in": "r²SCAN", "starting_structure": "a calculated one from the Materials Project"}, "ground_state": {"method": "r²SCAN", "program": "dft", "energy_above_hull_meV_per_atom": 7, "magnetic_order": "none"}, "notes_on_the_results": {"notes": ["The same calculation in plain r²SCAN gives 155.74 eV. Part of that difference is the core's own, and alike in all of the element's crystals.", "The remaining notes are on the crystal's structure and ground state.", "The crystal lies 7 meV per atom above another structure of this formula, one built by analogy with a form of Lu₂Mo₃Si₄, in space group Pnma."]}, "run_times": {"this_property": ["HSE06 single point (18 atoms, 96 k-points): 54 s on 16 vCPUs (AMD EPYC).", "HSE06 ΔSCF core-level binding energy from a ground state and a spin-polarised core-hole run (72 atoms, 24 k-points): 3.0 h on 32 vCPUs (Intel Xeon).", "r²SCAN single point (18 atoms, 96 k-points): 19 s on 4 vCPUs (AMD EPYC).", "r²SCAN ΔSCF core-level binding energy from a ground state and a spin-polarised core-hole run (72 atoms, 24 k-points): 7.7 min on 16 vCPUs (AMD EPYC).", "Together these used 100 vCPU-hours."]}}